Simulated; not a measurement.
{"formula": "RaMn(AsO4)2", "space_group": "C2/m", "property": "band gap", "method": {"name": "HSE06, without phonons or spin–orbit coupling, but for the values that name the coupling", "program": "dft", "known_error": "In our tests on 44 magnetic insulators of 3d metals, HSE06 missed the measured gap, mostly an edge of absorption, by 0.7 eV on average, and was usually too wide."}, "notes": ["Whether the gap is direct is judged in the zone of the magnetic cell, which is twice as large as the crystal's primitive cell and folds its bands.", "Excitations within a partly filled d shell can absorb light far below this gap.", "That is with the moments along c, and is only an estimate, since a magnet's band edges may be other states in the two methods.", "The remaining notes are on the crystal's structure and ground state.", "Nearly all the compounds of Ra from which the hull is built are copies of like elements' compounds, so a missing competing phase is likelier than usual.", "r²SCAN+U can choose the wrong magnetic order, or give one to a crystal that really has none."], "structure": {"cell": {"a": 8.174, "b": 5.351, "c": 7.953, "beta": 95.27}, "sites": [["Ra", "2a", 0, 0, 0], ["Mn", "2c", 0, 0, 0.5], ["As", "4i", 0.3722, 0, 0.6869], ["O", "4i", 0.229, 0, 0.5215], ["O", "4i", 0.318, 0, 0.8835], ["O", "8j", 0.003, 0.2447, 0.3264]], "relaxed_in": "r²SCAN+U (U = 1.7 eV on Mn)", "starting_structure": "a guess, made by putting other elements into another crystal's structure, with its cell estimated from like compounds, by learned potentials and a fit to DFT's volumes"}, "values": {"band_gap_eV": 3.6, "gap_type": "indirect", "least_direct_gap_eV": 3.63, "band_gap_with_spin_orbit_eV": 3.6, "sizes_of_the_largest_moments_within_atomic_spheres_μB": {"Mn": 2.59}}, "ground_state": {"method": "r²SCAN+U", "program": "dft", "energy_above_hull_meV_per_atom": 0, "band_gap_eV": 2.34, "band_gap_with_spin_orbit_eV": 2.34, "magnetic_order": "antiferromagnetic"}, "notes_on_the_results": {"notes": ["Spin–orbit coupling doesn't change the gap in r²SCAN+U on this structure, and so is taken not to change HSE06's."]}, "run_times": {"this_property": ["HSE06 single point with band energies (24 atoms, 16 k-points, bands at 5 k-points, spin-polarised): 28 s on 32 vCPUs (AMD EPYC)."]}}